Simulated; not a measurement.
{"formula": "TaNb14Fe", "space_group": "P4/mmm", "property": "magnetic ground state among collinear orders", "method": {"name": "r²SCAN", "program": "dft", "known_error": "On metals of V to Ni other than oxides and halides in our tests, it told rightly whether a magnet has a net moment or is an antiferromagnet in 82 of 96, made strong magnets' net moments 14% too large on average, and gave moments to 13 of 22 that have no magnetic order. Its competing phases and elements may have used any of our builds. Put on one zero, their energies agreed within 0.13 meV per atom in nine of ten, but about one magnetic run in fifty ended in another state."}, "notes": ["The moments are spins alone, and a site's is that within a sphere whose radius is about 0.4 of its atom's shortest bond.", "A label such as Nb1 counts that element's sites, in the structure's order.", "The values with spin–orbit coupling rest on a further run, with no atom moved and the spins started along c. All the others leave it out.", "Moments that are too large can reverse the polarisation's sign, as they do in iron.", "r²SCAN puts the magnetic metals Cr, Fe and Co too low in energy beside many of their compounds, so one that has been made can seem unstable, most of all where that element is among its competing phases.", "In our tests r²SCAN made most magnetic metals' net moments too large, a few by over half. A weak moment can be several times too large, and even a large one may not be real."], "caution": "Some of these results are doubtful; see the notes after them.", "structure": {"cell": {"a": 6.559, "c": 6.554}, "sites": [["Ta", "1a", 0, 0, 0], ["Nb", "1b", 0, 0, 0.5], ["Nb", "1d", 0.5, 0.5, 0.5], ["Nb", "2e", 0, 0.5, 0.5], ["Nb", "2f", 0, 0.5, 0], ["Nb", "8r", 0.253, 0.253, 0.2475], ["Fe", "1c", 0.5, 0.5, 0]], "relaxed_in": "r²SCAN", "starting_structure": "a calculated one from the Alexandria database"}, "values": {"magnetic_order": "ferromagnetic", "kind_of_order_is_decided_in_this_method": true, "net_moment_μB_per_formula_unit": 1.02, "magnetisation_T": 0.042, "site_moments_μB": {"Nb1": -0.14, "Nb2": 0.05, "Nb4": 0.06, "Nb5": -0.1, "Fe": 2.41}, "spin_polarisation_at_fermi_level_percent": -11, "with_spin_orbit": {"sizes_of_spin_moments_μB": {"Fe": 2.39}, "net_spin_moment_μB_per_formula_unit": 0.98}, "without_it_on_the_same_k_points": {"sizes_of_spin_moments_μB": {"Fe": 2.39}, "net_spin_moment_μB_per_formula_unit": 0.98}, "list_of_orders": [{"order": "parallel spins", "energy_meV_per_magnetic_atom": 0}, {"order": "spins opposed in 1/6 of the Fe–Fe pairs at 6.56 Å", "energy_meV_per_magnetic_atom": 23}, {"order": "spins opposed in 1/3 of the Fe–Fe pairs at 6.56 Å", "energy_meV_per_magnetic_atom": 54}, {"order": "spins opposed in 2/3 of the Fe–Fe pairs at 6.56 Å", "energy_meV_per_magnetic_atom": 56}, {"order": "spins opposed in all of the Fe–Fe pairs at 6.56 Å", "energy_meV_per_magnetic_atom": 117}]}, "ground_state": {"method": "r²SCAN", "program": "dft", "energy_above_hull_meV_per_atom": 31}, "notes_on_the_results": {"notes": ["By their coarse meshes of k-points, the list's energies can be several meV off.", "The polarisation is averaged over about 0.1 eV, and is negative since it favours the minority spin.", "This is the lowest state found from 12 collinear starts. The list's distances and energies, per Fe, are from rougher runs with fewer k-points, on the structure relaxed from parallel spins. With the two compared states relaxed and with the full k-points, the best other state of short period (spins opposed in 1/3 of the pairs at 6.56 Å) lies 50 meV per Fe higher. An order that turns over less often, as with two layers up and two down, or unevenly, as with one spin in four, lies closer to parallel spins, at +20 meV per Fe with the full k-points, but isn't counted as the best other state. The list leaves out the state without moments, which lies at +307."]}}